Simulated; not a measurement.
{"formula": "VCrB", "space_group": "Pnma", "property": "relaxed structure and formation energy", "method": {"name": "r²SCAN", "program": "dft", "known_error": "On alloys and other crystals with few anions or none in our tests, it missed measured formation enthalpies by 0.05 eV per atom and volumes by 1.5% on average. Its competing phases and elements may have used any of our builds. Put on one zero, their energies agreed within 0.13 meV per atom in nine of ten, but about one magnetic run in fifty ended in another state."}, "notes": ["A learned potential took the relaxation's first steps, and DFT finished it. No distortion of lower symmetry was looked for, except any that an order of spins or orbitals brings, so the crystal may be unstable against one.", "The hull is built from a list of measured and predicted phases of these elements, in the same method. Most of those were relaxed by a learned potential and then loosely by DFT, which in a few left the potential's cell as it was.", "In our tests the cohesive energies of 22 transition metals missed by 0.4 eV per atom on average, and a compound carries its elements' errors in proportion.", "The states at the Fermi level are averaged over about 0.1 eV.", "The formation energy is relative to bcc V, antiferromagnetic bcc Cr and α-rhombohedral B.", "r²SCAN puts the magnetic metals Cr, Fe and Co too low in energy beside many of their compounds, so one that has been made can seem unstable, most of all where that element is among its competing phases. In our tests, the formation energies of CoSb, Co₂P, Zr₂Co, HfCo₂, FeGe, FeSi and Cr₃Si lay about 0.1 to 0.2 eV per atom above measured ones, but those of Pt's alloys with Cr or Fe (CrPt₃, FePt, FePt₃ and Fe₃Pt) lay about as far below."], "structure": {"cell": {"a": 5.732, "b": 2.963, "c": 6.965}, "sites": [["V", "4c", 0.0374, 0.25, 0.1697], ["Cr", "4c", 0.1397, 0.25, 0.5593], ["B", "4c", 0.2571, 0.25, 0.8587]], "relaxed_in": "r²SCAN", "before_relaxation": {"source": "a calculated one from the Open Quantum Materials Database", "space_group": "Pnma", "cell": {"a": 5.74, "b": 2.968, "c": 6.984}, "sites": [["V", "4c", 0.0368, 0.25, 0.1692], ["Cr", "4c", 0.1392, 0.25, 0.5589], ["B", "4c", 0.2569, 0.25, 0.8576]]}}, "values": {"formation_energy_eV_per_atom": -0.494, "energy_above_hull_meV_per_atom": 117, "cohesive_energy_eV_per_atom": 5.28, "band_gap_eV": 0.0, "states_at_fermi_level_per_eV_per_atom": 0.42, "unenhanced_sommerfeld_coefficient_mJ_per_K2_per_mol_of_atoms": 0.99, "density_g_per_cm3": 6.39, "volume_Å3_per_atom": 9.86, "magnetic_order": "none", "dimensions_of_bonding": 3, "is_polar": false, "nearest_neighbours_Å": {"Cr–B": 2.12, "V–B": 2.25}, "neighbours": {"V": "5 B (2 at 2.25, 2 at 2.31 and 1 at 2.51 Å), 6 Cr (2 at 2.49, 2 at 2.61 and 2 at 2.78 Å) and 6 V (2 at 2.82, 2 at 2.96 and 2 at 3.08 Å)", "Cr": "4 B (2 at 2.12, 1 at 2.19 and 1 at 2.27 Å), 4 Cr (2 at 2.33 and 2 at 2.96 Å) and 6 V (2 at 2.49, 2 at 2.61 and 2 at 2.78 Å)", "B": "4 Cr (2 at 2.12, 1 at 2.19 and 1 at 2.27 Å) and 5 V (2 at 2.25, 2 at 2.31 and 1 at 2.51 Å)"}, "lowest_mixture_of_other_formulas": [{"formula": "VB", "space_group": "Cmcm", "share_of_atoms": 0.667, "formation_energy_eV_per_atom": -0.917, "structure_is_from": "the Materials Project"}, {"formula": "Cr", "share_of_atoms": 0.333}], "energy_above_that_mixture_meV_per_atom": 117}, "notes_on_the_results": {"notes": ["Another structure of this formula, one from Alexandria in space group Cmcm, lies 36 meV per atom below the crystal. That structure has a formation energy of −0.530 eV per atom and 10.2 Å³ per atom, and is listed with 6 atoms in its primitive cell. On its own mesh of k-points, that structure's gap is zero in r²SCAN.", "No lower state came from starting with parallel or opposed spins."]}, "run_times": {"relaxation_and_ground_state": ["The learned potential PET-OMat, first guess at the structure, which DFT may not use (12 atoms): 11 s on 4 vCPUs (AMD EPYC).", "r²SCAN single point, 20 runs (12 atoms): from 10 s (280 k-points, light settings) to 37 s (240 k-points, spin-polarised, light settings) on 4 vCPUs (AMD EPYC), summing to 8.1 min.", "r²SCAN single point, 11 runs (spin-polarised, light settings): from 10 s (12 atoms, 280 k-points) to 22 s (24 atoms, 150 k-points) on 16 vCPUs (AMD EPYC), summing to 3.1 min.", "r²SCAN relaxation, 5 runs (12 atoms): from 10 s (320 k-points, 6 steps) to 45 s (280 k-points, spin-polarised, 9 steps) on 16 vCPUs (AMD EPYC), summing to 2.8 min.", "r²SCAN single point with band energies (12 atoms, 360 k-points, bands at 320 k-points): 10 s on 16 vCPUs (AMD EPYC).", "Together these used 2.2 vCPU-hours."]}}